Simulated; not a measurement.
{"formula": "K6BaCl8", "space_group": "Fm-3m", "property": "refractive index and optical absorption", "method": {"name": "r²SCAN+rVV10 by independent particles, moved to HSE06's gap, without excitons, local fields, phonons or spin–orbit coupling", "program": "dft", "known_error": "In our tests on 54 crystals with direct gaps over 1.2 eV, it missed the refractive index measured below the gap by 3% on average, while Abbe numbers were about a quarter too high, and absorption near the edge was often only half the measured."}, "notes": ["The onsets rest on HSE06's gap, which is too narrow in such halides, and leave out excitons, which lower a real edge and so take back part of that error. In our tests on five, that gap lay from 1.5 eV under the measured edge of absorption to 0.3 above it.", "The remaining notes are on the crystal's structure and ground state.", "The gap of a halide in r²SCAN+rVV10 is typically 25 to 35% too narrow, by our tests."], "structure": {"cell": {"a": 12.573}, "sites": [["K", "24d", 0, 0.25, 0.25], ["Ba", "4a", 0, 0, 0], ["Cl", "8c", 0.25, 0.25, 0.25], ["Cl", "24e", 0.2401, 0, 0]], "relaxed_in": "r²SCAN+rVV10", "starting_structure": "a calculated one from the Alexandria database"}, "values": {"refractive_index_at_long_wavelengths": 1.55, "electronic_permittivity": 2.39, "refractive_index_at_589_nm": 1.56, "abbe_number": 48, "onset_of_direct_absorption_at_1_per_μm_eV": 6.65, "onset_above_band_gap_eV": 0.01, "onset_of_direct_absorption_at_10_per_μm_eV": 7.29, "direct_absorption_at_589_nm_per_μm": 0, "efficiency_of_an_ideal_solar_cell_0.5_μm_thick_by_direct_absorption_percent": 0.0}, "ground_state": {"method": "r²SCAN+rVV10", "program": "dft", "energy_above_hull_meV_per_atom": 50, "magnetic_order": "none"}, "notes_on_the_results": {"notes": ["Every transition is moved up by 0.77 eV, which makes the least direct gap 6.64 eV, as in HSE06. That is also its band gap.", "The transition across r²SCAN+rVV10's least direct gap, at Γ, is allowed: its Kane energy 2|p|²/m is 5.82 eV, as a mean over polarisations. That is summed over the 3 transitions within about 0.03 eV of the lowest.", "Up to 14 eV, the mean ε₂, smoothed by 0.1 eV, has peaks of 2.4 at 8.0 eV, 3.8 at 9.3 eV, 3.0 at 10.5 eV and 3.2 at 11.8 eV."]}, "run_times": {"this_property": ["HSE06 single point with band energies (15 atoms, 16 k-points, bands at 3 k-points): 45 s on 16 vCPUs (Intel Xeon).", "r²SCAN+rVV10 single point with independent-particle optics (15 atoms, 4×4×4 k-mesh, 158 bands, k·p interpolation between the k-points): 89 s on 4 vCPUs (Intel Xeon).", "r²SCAN+rVV10 single point with independent-particle optics (15 atoms, 4×4×4 k-mesh, 1 k-point for the optics, 58 empty bands): 58 s on 4 vCPUs (Intel Xeon).", "Together these used 22 vCPU-minutes."]}}